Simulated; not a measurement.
{"formula": "C14H21NO", "space_group": "P2_1", "property": "relaxed structure and formation energy", "method": {"name": "r²SCAN+rVV10", "program": "dft", "known_error": "On molecular and organic crystals with hydrogen in our tests, none with a Hubbard U, it put 14 formation energies 0.1 eV per atom below their measured enthalpies, and made volumes 5% too small, on average. Its competing phases and elements may have used any of our builds. Put on one zero, their energies agreed within 0.13 meV per atom in nine of ten, but about one magnetic run in fifty ended in another state."}, "notes": ["A learned potential took the relaxation's first steps, and DFT finished it. No distortion of lower symmetry was looked for, except any that an order of spins or orbitals brings, so the crystal may be unstable against one.", "The hull is built from a list of measured and predicted phases of these elements, in the same method. Most of those were relaxed by a learned potential and then loosely by DFT, which in a few left the potential's cell as it was.", "The formation energy leaves out zero-point energy, which matters with so much hydrogen.", "The cohesive energy is relative to free atoms, and not to free molecules.", "An organic compound can lie far above the hull and still keep, since its bonds change only over high barriers.", "The groups are judged by their atoms' distances, and leave out bonds to metals.", "A label such as C1 counts that element's sites, in the structure's order.", "The formation energy is relative to graphite, H₂ molecules, O₂ molecules and N₂ molecules.", "Our list of phases has no other structure of this formula, so none was compared.", "In a crystal of molecules, the gap in r²SCAN+rVV10 was typically 35 to 45% narrower than by G₀W₀ in our tests."], "structure": {"cell": {"a": 9.144, "b": 6.676, "c": 9.614, "beta": 101.36}, "sites": [["C", "2a", 0.0004, 0, 0.3866], ["C", "2a", 0.0402, 0.2877, 0.2305], ["C", "2a", 0.073, 0.6762, 0.7009], ["C", "2a", 0.0734, 0.8578, 0.2967], ["C", "2a", 0.1142, 0.1474, 0.1397], ["C", "2a", 0.1879, 0.9686, 0.2264], ["C", "2a", 0.2554, 0.8255, 0.1387], ["C", "2a", 0.3089, 0.1387, 0.7703], ["C", "2a", 0.3811, 0.7218, 0.1841], ["C", "2a", 0.3774, 0.2889, 0.6785], ["C", "2a", 0.4228, 0.9708, 0.8185], ["C", "2a", 0.4392, 0.5691, 0.097], ["C", "2a", 0.4668, 0.8762, 0.6864], ["C", "2a", 0.4645, 0.5409, 0.3945], ["H", "2a", 0.0124, 0.2916, 0.7866], ["H", "2a", 0.0127, 0.9134, 0.8333], ["H", "2a", 0.0294, 0.0905, 0.0514], ["H", "2a", 0.081, 0.4189, 0.5652], ["H", "2a", 0.0859, 0.0566, 0.4746], ["H", "2a", 0.1223, 0.7775, 0.6337], ["H", "2a", 0.1265, 0.3535, 0.3138], ["H", "2a", 0.129, 0.734, 0.3609], ["H", "2a", 0.1643, 0.6217, 0.7839], ["H", "2a", 0.1968, 0.2284, 0.0927], ["H", "2a", 0.1957, 0.7958, 0.031], ["H", "2a", 0.2063, 0.0725, 0.7104], ["H", "2a", 0.2763, 0.0226, 0.3125], ["H", "2a", 0.2817, 0.2147, 0.8625], ["H", "2a", 0.3162, 0.2875, 0.5686], ["H", "2a", 0.3485, 0.5069, 0.3984], ["H", "2a", 0.3674, 0.8115, 0.6193], ["H", "2a", 0.3746, 0.4406, 0.7197], ["H", "2a", 0.3809, 0.8584, 0.8828], ["H", "2a", 0.4551, 0.2529, 0.2817], ["H", "2a", 0.4747, 0.0527, 0.4962], ["O", "2a", 0.3823, 0.5258, 0.9747], ["N", "2a", 0.4664, 0.7386, 0.3262]], "relaxed_in": "r²SCAN+rVV10", "before_relaxation": {"source": "a measured one from the Crystallography Open Database", "space_group": "P2_1", "cell": {"a": 9.279, "b": 6.778, "c": 9.84, "beta": 101.52}, "sites": [["C", "2a", 0.0041, 0, 0.3849], ["C", "2a", 0.0459, 0.2763, 0.2279], ["C", "2a", 0.066, 0.6728, 0.7033], ["C", "2a", 0.0744, 0.8539, 0.299], ["C", "2a", 0.1172, 0.1323, 0.1415], ["C", "2a", 0.188, 0.9576, 0.2288], ["C", "2a", 0.2537, 0.812, 0.1441], ["C", "2a", 0.3146, 0.1326, 0.7742], ["C", "2a", 0.3776, 0.7121, 0.1871], ["C", "2a", 0.3813, 0.2855, 0.6873], ["C", "2a", 0.4271, 0.966, 0.8181], ["C", "2a", 0.4345, 0.5604, 0.1011], ["C", "2a", 0.4669, 0.8747, 0.6869], ["C", "2a", 0.4705, 0.5386, 0.3945], ["H", "2a", 0.0031, 0.2936, 0.7728], ["H", "2a", 0.0034, 0.8832, 0.8326], ["H", "2a", 0.0417, 0.0828, 0.0633], ["H", "2a", 0.0718, 0.4313, 0.5749], ["H", "2a", 0.0802, 0.0503, 0.4624], ["H", "2a", 0.1062, 0.7679, 0.6441], ["H", "2a", 0.1229, 0.3367, 0.3], ["H", "2a", 0.1233, 0.7471, 0.3599], ["H", "2a", 0.1485, 0.6242, 0.7754], ["H", "2a", 0.1932, 0.2025, 0.1023], ["H", "2a", 0.2025, 0.7892, 0.0518], ["H", "2a", 0.2227, 0.0777, 0.7185], ["H", "2a", 0.2685, 0.0096, 0.3032], ["H", "2a", 0.291, 0.197, 0.8574], ["H", "2a", 0.3186, 0.2939, 0.5934], ["H", "2a", 0.3697, 0.5023, 0.4039], ["H", "2a", 0.3783, 0.8158, 0.6282], ["H", "2a", 0.3819, 0.4169, 0.7313], ["H", "2a", 0.3881, 0.864, 0.8748], ["H", "2a", 0.459, 0.2692, 0.2868], ["H", "2a", 0.468, 0.0485, 0.5111], ["O", "2a", 0.376, 0.5183, 0.9823], ["N", "2a", 0.4668, 0.733, 0.3251]]}}, "values": {"formation_energy_eV_per_atom": -0.134, "energy_above_hull_meV_per_atom": 133, "cohesive_energy_eV_per_atom": 4.58, "band_gap_eV": 2.61, "gap_is_direct": true, "least_direct_gap_eV": 2.61, "density_g_per_cm3": 1.27, "volume_Å3_per_atom": 7.78, "magnetic_order": "none", "covalent_groups_of_non_metals_per_formula_unit": {"C14H21NO": 1}, "dimensions_of_bonding": 0, "is_polar": true, "nearest_neighbours_Å": {"C–H": 1.09, "C–O": 1.22, "C–C": 1.34, "C–N": 1.44}, "neighbours": {"C1, C2, C3, C4, C5, C8 and C13": "2 H at 1.09 to 1.10 Å (106 to 108° apart) and 2 C at 1.52 to 1.55 Å (C–C–C 109 to 111°)", "C6 and C11": "1 H at 1.09 to 1.10 Å and 3 C at 1.49 to 1.54 Å", "C7": "1 H at 1.09 Å and 2 C at 1.34 and 1.49 Å (C–C–C 125°)", "C9": "2 C at 1.34 and 1.48 Å and 1 N at 1.44 Å", "C10 and C14": "2 H at 1.09 Å (107 to 108° apart), 1 N at 1.48 Å and 1 C at 1.55 Å (N–C–C 112°)", "C12": "1 O at 1.22 Å and 2 C at 1.48 and 1.51 Å", "H1, H2, H3, H4, H5, H6, H7, H8, H9, H10, H11, H12, H13, H14, H15, H16, H17, H18, H19, H20 and H21": "1 C at 1.09 to 1.10 Å", "O": "1 C at 1.22 Å", "N": "3 C (1 at 1.44 and 2 at 1.48 Å)"}, "lowest_mixture_of_other_formulas": [{"formula": "CH4", "space_group": "I-43m", "share_of_atoms": 0.54, "formation_energy_eV_per_atom": -0.258, "structure_is_from": "the Materials Project"}, {"formula": "C", "share_of_atoms": 0.27}, {"formula": "NH3·H2O", "space_group": "Pbca", "share_of_atoms": 0.189, "formation_energy_eV_per_atom": -0.675}], "energy_above_that_mixture_meV_per_atom": 133}, "measured": ["Measured at 90 K: a = 9.279 Å, b = 6.778 Å, c = 9.840 Å and β = 101.52° (Acta Crystallographica E, 2006; COD 2211515). The relaxed volume is 5.1% smaller. In the measured cell, the relaxed fractional coordinates put every atom but H within 0.11 Å of its measured place, and every H within 0.26 Å. A measured place of H is often rough, above all where it was found with X-rays, which hardly see H and put it too near the atom that it is bonded to."], "notes_on_the_results": {"notes": ["Its volume ends 5% smaller than in the measured structure from which it began. The calculation leaves out thermal and zero-point expansion.", "The strongest bonds, judged by their lengths, form separate C₁₄H₂₁ON groups, and the shortest contact between those is H–H at 2.19 Å. Between atoms other than H it is C–O at 3.24 Å.", "No moments survive from a start with parallel spins.", "The band gap is direct, at a point near k = (0.46, 0.27, −0.01). The conduction bands are as low at a point near k = (0.13, 0, −0.24), to within 0.01 eV. Here k is in the reciprocal axes of the conventional cell."]}, "run_times": {"relaxation_and_ground_state": ["The learned potential PET-MAD, first guess at the structure, which DFT may not use (74 atoms): 55 s on 4 vCPUs (AMD EPYC).", "r²SCAN+rVV10 single point (74 atoms, 18 k-points, spin-polarised): 22 s on 16 vCPUs (AMD EPYC).", "r²SCAN+rVV10 relaxation, 2 runs (74 atoms): 27 s (72 k-points, 2 steps) and 42 s (18 k-points, 12 steps) on 16 vCPUs (AMD EPYC).", "r²SCAN+rVV10 single point with band energies, 2 runs (74 atoms, 18 k-points): 31 s (bands at 48 k-points) and 35 s (bands at 70 k-points) on 16 vCPUs (AMD EPYC).", "Together these used 46 vCPU-minutes."]}}